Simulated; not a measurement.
{"formula": "CaPdAl4", "space_group": "Cmcm", "property": "optical response and colour of a metal", "method": {"name": "r²SCAN", "program": "dft", "known_error": "In our tests on 21 metals, its reflectance near 633 nm missed the measured one by 4 percentage points in the median, but by 19 to 28 in copper, TiN and AuAl₂, and in an earlier test by 38 in VN."}, "notes": ["The spectrum is that of independent particles, without local fields or spin–orbit coupling. The free electrons' damping isn't calculated, but taken as 0.1 eV. The transitions between bands are smeared by 0.1 eV, and their lifetimes, which would smooth peaks and dips, are left out.", "A reflectance is a flat surface's at normal incidence, and the colour is that of its mirror reflection in daylight. They and ε are means over polarisations. The film is free-standing and has that mean ε, and the sunlight is AM1.5G. The sphere is far smaller than the wavelength, and a value for a range is a mean over photon energy.", "The lowest plasmon is taken as the first energy at which ε₁ rises through zero with an ε₂ under 2, or under 5 if that zero is sharp. The strongest peak of energy loss can lie far higher. Over 8 eV ε₁ often grazes zero, so the plasmon can be many eV wide, and another zero could have counted. Its energy hasn't been tested against measurement."], "structure": {"cell": {"a": 4.181, "b": 15.718, "c": 6.814}, "sites": [["Ca", "4c", 0, 0.3788, 0.25], ["Pd", "4c", 0, 0.7262, 0.25], ["Al", "4a", 0, 0, 0], ["Al", "4c", 0, 0.5711, 0.25], ["Al", "8f", 0, 0.183, 0.0541]], "relaxed_in": "r²SCAN", "starting_structure": "a calculated one from the Alexandria database"}, "values": {"unscreened_plasma_energy_of_free_electrons_eV": 5.34, "least_unscreened_plasma_energy_over_polarisations_eV": 3.96, "polarisation_of_plasmon_and_onset": "along a", "lowest_plasmon_eV": 14.46, "interband_onset_eV": null, "reflectance_percent": {"450 nm": 62, "550 nm": 62, "633 nm": 63, "650 nm": 62}, "permittivity_at_633_nm": {"ε1": -6.7, "ε2": 25}, "interband_ε2": {"0.5 eV": 61, "0.75 eV": 50, "1 eV": 33, "1.25 eV": 32, "1.5 eV": 24, "2 eV": 24, "3 eV": 14, "5 eV": 5.3}, "plasmonic_quality_−ε1/ε2_at_633_nm": 0.27, "colour_CIELAB": {"L*": 83, "a*": 2, "b*": 0, "C*": 2}, "sunlight_absorbed_by_an_opaque_piece_percent": 33, "daylight_through_a_10_nm_film_percent": 20, "width_of_hyperbolic_range_eV": 0.0, "absorption_of_a_small_sphere_in_water_um2_per_um3": {"400 to 700 nm": 14, "700 to 1350 nm": 4.5}, "mean_interband_ε2_from_800_to_2500_nm": 39}, "ground_state": {"method": "r²SCAN", "program": "dft", "energy_above_hull_meV_per_atom": 64, "magnetic_order": "none"}, "notes_on_the_results": {"notes": ["The free electrons' plasma energy is 5.34 eV (6.4 along a, 4.0 along b and 5.4 along c). The plasmon is given for light polarised along a, where the crystal conducts best. With the transitions between bands, the lowest plasmon lies at 14.46 eV, where that polarisation's ε₁ rises through zero and ε₂, with the free electrons' part, is 0.47.", "For light polarised along a, the ε₂ of the transitions between bands is already over 1 at 0.3 eV, the lowest energy that is looked at, so no onset is given. A clear window, in which it stays under 1 just above the plasmon, is looked for only where the plasmon lies under 5 eV.", "At 633 nm, depending on the polarisation, it reflects 65% along a, 58% along b and 66% along c, a contrast of 8 points.", "The absorption of a small sphere of it in water has no strong, clear peak between 0.5 and 5 eV, but rises to 97 μm² per μm³ by 5 eV. The sphere's plasmon needs ε₁ near −3.5 and a small ε₂.", "From 1.62 eV to 1.95 eV, ε₁ is negative for one polarisation and positive for another. But to count as hyperbolic it has to be larger in size than ε₂ in both, and no such range is 0.05 eV wide. Within that stretch it comes nearest at 1.76 eV, where ε is −10 + 20i along a, 1.9 + 25i along b and −6.4 + 26i along c."]}, "run_times": {"this_property": ["r²SCAN single point with independent-particle optics (12 atoms, 360 k-points, 180-point k-mesh for the optics, 128 bands, k·p interpolation between the k-points): 88 s on 4 vCPUs (AMD EPYC)."]}}